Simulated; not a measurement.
{"formula": "Na4LiBi5", "space_group": "P4/mmm", "property": "Bader charges", "method": {"name": "r²SCAN+rVV10, with Bader's analysis of the density", "program": "our DFT code", "known_error": "In our tests on over 100 crystals, our DFT code's and VASP's mean charges of an element differed by 0.01 e in the median, and by about 0.3 e at most, in perchlorates, where our DFT code's match a calculation with all the electrons."}, "notes": ["A Bader charge is not an oxidation state: in a salt it's usually smaller, and in an alloy it also counts how the atoms share the space.", "Our own script averages the atoms' charges, and gives any maximum of the density on a bond between two like atoms of a non-metal or metalloid to those atoms.", "Electrons between the atoms, as in an electride, count as an atom's unless the density has a maximum there.", "The values leave out spin–orbit coupling."], "structure": {"cell": {"a": 3.373, "c": 23.613}, "sites": [["Na", "2g", 0, 0, 0.1922], ["Na", "2g", 0, 0, 0.3975], ["Li", "1a", 0, 0, 0], ["Bi", "1d", 0.5, 0.5, 0.5], ["Bi", "2h", 0.5, 0.5, 0.0883], ["Bi", "2h", 0.5, 0.5, 0.2949]], "relaxed_in": "r²SCAN+rVV10", "starting_structure": "a calculated one from the Alexandria database"}, "values": {"mean_charges_e": {"Na": 0.81, "Li": 0.88, "Bi": -0.82}, "mean_basin_volumes_Å3": {"Na": 10.2, "Li": 4.2, "Bi": 44.8}}, "ground_state": {"method": "r²SCAN+rVV10", "program": "our DFT code", "energy_above_hull_meV_per_atom": 3, "magnetic_order": "none"}, "run_times": {"this_property": ["Our DFT code, r²SCAN+rVV10 single point with Bader charges (10 atoms, 484 k-points): 6 s on 16 vCPUs (AMD EPYC)."]}}